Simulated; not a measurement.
{"formula": "MgSi2B12", "space_group": "Pnma", "property": "phonon spectrum", "method": {"name": "harmonic phonons by finite displacements in r²SCAN", "program": "The DFT code for the forces and phonopy 4.13 for the interpolation, with our own scripts for the force constants and sums", "known_error": "In our tests of r²SCAN on insulators without moments, the highest optical frequency at Γ, without any longitudinal shift, was typically 1.3% from the measured one (91 crystals) and the entropy at 298 K 1.2% (62), with nine in ten within about 6 and 4%, but one soft polar mode was 30% too low."}, "notes": ["The force constants are from frozen waves at 8 distinct wavevectors, on a superlattice that is at least 12 Å across.", "The LO–TO splitting is from Born charges and ε∞ found by perturbation theory with r²SCAN.", "The sums over the modes are given whether or not the crystal survives to each temperature, and leave out anharmonicity and thermal expansion.", "An instability between the calculated wavevectors could be missed, as could a weak one to a uniform strain.", "The Debye temperature is that of a Debye spectrum with the same mean frequency, and can lie far from the usual one, which rests on the sound waves.", "The dispersion's lines are in the reciprocal axes of the conventional cell, and run from Γ up to the wave that doubles the primitive cell. A point with * is interpolated, which is least sure for the lowest branches, and can make a real mode imaginary. At ζ = 0 the longitudinal modes have their shift for that direction. Only the lowest and the highest modes are listed, and … stands for the rest.", "Wavevectors q are in the reciprocal axes of the conventional cell.", "The remaining notes are on the crystal's structure and ground state.", "The gap in r²SCAN is typically 20 to 30% too narrow, by our tests."], "structure": {"cell": {"a": 11.003, "b": 6.113, "c": 8.377}, "sites": [["Mg", "4c", 0.0709, 0.25, 0.1589], ["Si", "4c", 0.0817, 0.25, 0.8679], ["Si", "4c", 0.4155, 0.25, 0.1012], ["B", "4c", 0.1007, 0.25, 0.4454], ["B", "4c", 0.1534, 0.25, 0.6487], ["B", "4c", 0.3526, 0.25, 0.3454], ["B", "4c", 0.403, 0.25, 0.5569], ["B", "8d", 0.1693, 0.5148, 0.9668], ["B", "8d", 0.1728, 0.017, 0.5301], ["B", "8d", 0.2082, 0.5919, 0.1662], ["B", "8d", 0.213, 0.091, 0.3335]], "relaxed_in": "r²SCAN", "starting_structure": "a measured one from the Crystallography Open Database"}, "values": {"has_imaginary_modes": false, "highest_frequency_cm-1": 1004, "optical_frequencies_at_gamma_cm-1": [118, 135, 138, 141, 160, 170, 223, 231, 234, 250, 252, 270, 280, 282, 288, 289, 295, 297, 298, 302, 306, 316, 324, 328, 328, 331, 332, 334, 339, 343, 358, 374, 379, 381, 381, 381, 397, 402, 408, 419, 426, 427, 437, 453, 457, 460, 463, 468, 469, 479, 483, 490, 492, 492, 492, 499, 518, 523, 527, 532, 535, 539, 539, 542, 554, 558, 560, 566, 577, 577, 586, 588, 589, 591, 594, 600, 604, 611, 624, 624, 625, 627, 633, 636, 640, 662, 667, 677, 678, 679, 684, 698, 700, 700, 703, 704, 705, 706, 706, 709, 714, 714, 715, 717, 727, 727, 728, 732, 733, 735, 739, 745, 749, 754, 760, 761, 763, 765, 766, 768, 769, 778, 779, 784, 787, 791, 796, 798, 799, 813, 814, 839, 843, 844, 845, 847, 849, 852, 856, 861, 862, 867, 871, 872, 874, 879, 880, 881, 884, 886, 888, 890, 890, 894, 895, 899, 903, 914, 918, 918, 920, 947, 948, 950, 954, 958, 960, 960, 963, 971, 974, 975, 977, 991, 995, 1003, 1004], "frequencies_at_zone_boundary_cm-1": {"q = (1/2, 0, 0)": [92, 92, 103, 103, 136, 136, 147, 147, 181, 181, 227, 227, 251, 251, 265, 265, 285, 285, 294, 294, 301, 301, 308, 308, 323, 323, 328, 328, 337, 337, 337, 337, 342, 342, 359, 359, 382, 382, 398, 398, 404, 404, 425, 425, 441, 441, 459, 459, 464, 464, 466, 466, 481, 481, 491, 491, 494, 494, 502, 502, 537, 537, 541, 541, 542, 542, 544, 544, 556, 556, 570, 570, 572, 572, 590, 590, 591, 591, 601, 601, 618, 618, 625, 625, 629, 629, 639, 639, 666, 666, 678, 678, 682, 682, 700, 700, 703, 703, 704, 704, 707, 707, 711, 711, 713, 713, 721, 721, 730, 730, 732, 732, 735, 735, 745, 745, 759, 759, 764, 764, 766, 766, 767, 767, 780, 780, 788, 788, 791, 791, 796, 796, 813, 813, 841, 841, 846, 846, 847, 847, 854, 854, 864, 864, 867, 867, 874, 874, 881, 881, 882, 882, 886, 886, 889, 889, 894, 894, 902, 902, 916, 916, 919, 919, 947, 947, 953, 953, 959, 959, 962, 962, 973, 973, 976, 976, 993, 993, 1004, 1004], "q = (0, 0, 1/2)": [126, 126, 132, 132, 143, 143, 172, 172, 213, 213, 226, 226, 241, 241, 256, 256, 264, 264, 294, 294, 301, 301, 316, 316, 322, 322, 327, 327, 336, 336, 351, 351, 374, 374, 378, 378, 381, 381, 383, 383, 390, 390, 402, 402, 419, 419, 421, 421, 456, 456, 460, 460, 483, 483, 485, 485, 490, 490, 504, 504, 515, 515, 532, 532, 546, 546, 566, 566, 580, 580, 583, 583, 586, 586, 591, 591, 598, 598, 600, 600, 604, 604, 609, 609, 656, 656, 661, 661, 663, 663, 668, 668, 688, 688, 691, 691, 701, 701, 702, 702, 704, 704, 705, 705, 716, 716, 727, 727, 731, 731, 733, 733, 742, 742, 745, 745, 751, 751, 753, 753, 754, 754, 755, 755, 775, 775, 787, 787, 799, 799, 806, 806, 838, 838, 842, 842, 846, 846, 848, 848, 856, 856, 858, 858, 864, 864, 868, 868, 877, 877, 880, 880, 891, 891, 892, 892, 893, 893, 895, 895, 918, 918, 920, 920, 946, 946, 950, 950, 960, 960, 963, 963, 974, 974, 974, 974, 998, 998, 1001, 1001], "q = (1/2, 0, 1/2)": [130, 130, 130, 130, 176, 176, 194, 194, 194, 194, 198, 198, 241, 241, 248, 248, 277, 277, 305, 305, 313, 313, 319, 319, 319, 319, 327, 327, 341, 341, 349, 349, 358, 358, 369, 369, 377, 377, 385, 385, 387, 387, 390, 390, 405, 405, 431, 431, 469, 469, 469, 469, 474, 474, 484, 484, 493, 493, 508, 508, 523, 523, 527, 527, 555, 555, 561, 561, 578, 578, 582, 582, 586, 586, 587, 587, 600, 600, 601, 601, 601, 601, 606, 606, 657, 657, 662, 662, 663, 663, 666, 666, 688, 688, 688, 688, 701, 701, 701, 701, 705, 705, 706, 706, 719, 719, 724, 724, 732, 732, 732, 732, 745, 745, 745, 745, 752, 752, 752, 752, 752, 752, 755, 755, 780, 780, 783, 783, 799, 799, 806, 806, 839, 839, 842, 842, 846, 846, 847, 847, 857, 857, 857, 857, 862, 862, 870, 870, 877, 877, 879, 879, 891, 891, 892, 892, 893, 893, 895, 895, 919, 919, 919, 919, 945, 945, 950, 950, 961, 961, 962, 962, 973, 973, 974, 974, 998, 998, 1001, 1001], "q = (0, 1/2, 0)": [141, 141, 146, 146, 190, 190, 198, 198, 231, 231, 242, 242, 251, 251, 268, 268, 299, 299, 308, 308, 309, 309, 318, 318, 331, 331, 332, 332, 360, 360, 363, 363, 369, 369, 378, 378, 394, 394, 399, 399, 404, 404, 406, 406, 417, 417, 436, 436, 438, 438, 448, 448, 453, 453, 473, 473, 494, 494, 517, 517, 528, 528, 539, 539, 544, 544, 560, 560, 562, 562, 568, 568, 573, 573, 578, 578, 589, 589, 597, 597, 633, 633, 635, 635, 651, 651, 654, 654, 654, 654, 663, 663, 670, 670, 682, 682, 689, 689, 690, 690, 703, 703, 713, 713, 726, 726, 728, 728, 729, 729, 730, 730, 736, 736, 740, 740, 752, 752, 755, 755, 773, 773, 775, 775, 778, 778, 783, 783, 798, 798, 803, 803, 828, 828, 828, 828, 848, 848, 849, 849, 851, 851, 854, 854, 872, 872, 876, 876, 877, 877, 878, 878, 887, 887, 888, 888, 900, 900, 901, 901, 918, 918, 919, 919, 944, 944, 946, 946, 961, 961, 962, 962, 978, 978, 978, 978, 989, 989, 990, 990], "q = (0, 1/2, 1/2)": [142, 142, 143, 143, 203, 203, 231, 231, 238, 238, 247, 247, 262, 262, 277, 277, 281, 281, 297, 297, 310, 310, 313, 313, 325, 325, 328, 328, 340, 340, 351, 351, 359, 359, 383, 383, 390, 390, 391, 391, 419, 419, 422, 422, 427, 427, 434, 434, 451, 451, 452, 452, 469, 469, 470, 470, 499, 499, 504, 504, 512, 512, 520, 520, 558, 558, 560, 560, 566, 566, 570, 570, 572, 572, 573, 573, 598, 598, 602, 602, 618, 618, 618, 618, 636, 636, 639, 639, 673, 673, 674, 674, 677, 677, 679, 679, 691, 691, 697, 697, 715, 715, 721, 721, 726, 726, 727, 727, 730, 730, 731, 731, 740, 740, 742, 742, 746, 746, 749, 749, 761, 761, 764, 764, 786, 786, 788, 788, 806, 806, 808, 808, 828, 828, 829, 829, 845, 845, 848, 848, 848, 848, 852, 852, 871, 871, 871, 871, 880, 880, 880, 880, 886, 886, 888, 888, 902, 902, 902, 902, 919, 919, 921, 921, 942, 942, 942, 942, 962, 962, 963, 963, 974, 974, 977, 977, 991, 991, 992, 992], "q = (1/2, 1/2, 0)": [142, 142, 142, 142, 204, 204, 204, 204, 216, 216, 216, 216, 255, 255, 255, 255, 301, 301, 301, 301, 320, 320, 320, 320, 340, 340, 340, 340, 362, 362, 362, 362, 375, 375, 375, 375, 394, 394, 394, 394, 414, 414, 414, 414, 422, 422, 422, 422, 446, 446, 446, 446, 455, 455, 455, 455, 505, 505, 505, 505, 534, 534, 534, 534, 550, 550, 550, 550, 563, 563, 563, 563, 580, 580, 580, 580, 594, 594, 594, 594, 633, 633, 633, 633, 653, 653, 653, 653, 660, 660, 660, 660, 674, 674, 674, 674, 689, 689, 689, 689, 709, 709, 709, 709, 723, 723, 723, 723, 732, 732, 732, 732, 740, 740, 740, 740, 754, 754, 754, 754, 773, 773, 773, 773, 781, 781, 781, 781, 800, 800, 800, 800, 828, 828, 828, 828, 849, 849, 849, 849, 852, 852, 852, 852, 874, 874, 874, 874, 876, 876, 876, 876, 888, 888, 888, 888, 901, 901, 901, 901, 918, 918, 918, 918, 945, 945, 945, 945, 962, 962, 962, 962, 978, 978, 978, 978, 990, 990, 990, 990], "q = (1/2, 1/2, 1/2)": [142, 142, 142, 142, 214, 214, 214, 214, 236, 236, 236, 236, 265, 265, 265, 265, 288, 288, 288, 288, 301, 301, 301, 301, 335, 335, 335, 335, 364, 364, 364, 364, 376, 376, 376, 376, 397, 397, 397, 397, 404, 404, 404, 404, 432, 432, 432, 432, 452, 452, 452, 452, 468, 468, 468, 468, 503, 503, 503, 503, 517, 517, 517, 517, 552, 552, 552, 552, 569, 569, 569, 569, 575, 575, 575, 575, 601, 601, 601, 601, 618, 618, 618, 618, 637, 637, 637, 637, 670, 670, 670, 670, 679, 679, 679, 679, 695, 695, 695, 695, 716, 716, 716, 716, 726, 726, 726, 726, 732, 732, 732, 732, 742, 742, 742, 742, 746, 746, 746, 746, 763, 763, 763, 763, 787, 787, 787, 787, 807, 807, 807, 807, 829, 829, 829, 829, 846, 846, 846, 846, 850, 850, 850, 850, 871, 871, 871, 871, 880, 880, 880, 880, 887, 887, 887, 887, 903, 903, 903, 903, 920, 920, 920, 920, 942, 942, 942, 942, 963, 963, 963, 963, 975, 975, 975, 975, 992, 992, 992, 992]}, "dispersion_cm-1": {"(ζ, 0, 0)": {"ζ = 0": [0, 0, 0, 118, 135, 138, 141, 160, 170, 223, 234, 236, 250, 252, 270, 280, 282, "…", 977, 991, 995, 1003, 1004], "ζ = 1/4*": [51, 53, 93, 114, 135, 138, 142, 143, 161, 224, 231, 243, 253, 254, 254, "…", 977, 991, 994, 1003, 1004], "ζ = 1/2": [92, 92, 103, 103, 136, 136, 147, 147, 181, 181, 227, 227, 251, 251, 265, 265, 285, 285, 294, 294, 301, 301, 308, 308, 323, 323, 328, 328, 337, 337, "…", 962, 962, 973, 973, 976, 976, 993, 993, 1004, 1004]}, "(0, ζ, 0)": {"ζ = 0": [0, 0, 0, 118, 135, 138, 160, 167, 170, 223, 231, 234, 250, 252, 270, 280, 282, "…", 977, 991, 995, 1003, 1004], "ζ = 1/4*": [96, 110, 132, 142, 142, 143, 181, 193, 227, 228, 229, 231, 258, 261, 267, 273, "…", 976, 976, 990, 993, 998, 998], "ζ = 1/2": [141, 141, 146, 146, 190, 190, 198, 198, 231, 231, 242, 242, 251, 251, 268, 268, 299, 299, 308, 308, 309, 309, 318, 318, 331, 331, 332, 332, 360, 360, "…", 962, 962, 978, 978, 978, 978, 989, 989, 990, 990]}, "(0, 0, ζ)": {"ζ = 0": [0, 0, 0, 118, 135, 138, 141, 160, 170, 223, 231, 234, 250, 252, 270, 280, 282, "…", 977, 991, 995, 1003, 1004], "ζ = 1/4*": [72, 80, 125, 132, 133, 137, 144, 187, 193, 208, 222, 224, 237, 244, 264, "…", 976, 993, 997, 1001, 1004], "ζ = 1/2": [126, 126, 132, 132, 143, 143, 172, 172, 213, 213, 226, 226, 241, 241, 256, 256, 264, 264, 294, 294, 301, 301, 316, 316, 322, 322, 327, 327, 336, 336, "…", 963, 963, 974, 974, 974, 974, 998, 998, 1001, 1001]}}, "density_of_states": {"bin_width_cm-1": 100, "percent_of_modes": [0, 4, 7, 11, 10, 12, 11, 17, 16, 12, 0]}, "mean_frequency_cm-1": 625, "mean_frequency_by_element_cm-1": {"Mg": 262, "Si": 409, "B": 691}, "debye_temperature_of_the_mean_frequency_K": 1198, "widest_gap_cm-1": 21, "branch_groups": [{"branches": 160, "range_cm-1": [0, 904], "kinetic_energy_percent": {"B": 78, "Si": 15}}, {"branches": 4, "range_cm-1": [914, 921], "kinetic_energy_percent": {"B": 95}}, {"branches": 8, "range_cm-1": [942, 964], "kinetic_energy_percent": {"B": 97}}, {"branches": 4, "range_cm-1": [971, 978], "kinetic_energy_percent": {"B": 97}}, {"branches": 4, "range_cm-1": [989, 1004], "kinetic_energy_percent": {"B": 99}}], "zero_point_energy_meV_per_atom": 116.2, "vibrational_free_energy_meV_per_atom": {"50 K": 116, "100 K": 116, "200 K": 114, "298 K": 108, "600 K": 64, "1000 K": -43}, "vibrational_entropy_J_per_K_mol_atoms": {"50 K": 0.1, "100 K": 0.8, "200 K": 3.9, "298 K": 7.9, "600 K": 19.8, "1000 K": 31.0}, "isochoric_heat_capacity_J_per_K_mol_atoms": {"50 K": 0.4, "100 K": 2.1, "200 K": 7.6, "298 K": 12.7, "600 K": 20.4, "1000 K": 23.1}, "isochoric_specific_heat_at_298_K_J_per_g_K": 0.907, "mean_on_site_force_constant_N_per_m": {"Mg": 121, "Si": 322, "B": 330}, "rms_displacement_along_one_axis_at_298_K_Å": {"Mg": 0.091, "Si": 0.054, "B": 0.06}, "rms_displacement_along_one_axis_at_0_K_Å": {"Mg": 0.057, "Si": 0.041, "B": 0.051}, "rms_displacement_by_axis_at_298_K_Å": {"Mg": {"a": 0.074, "b": 0.125, "c": 0.061}, "Si": {"a": 0.053, "b": 0.054, "c": 0.054}, "B": {"a": 0.06, "b": 0.06, "c": 0.058}}}, "ground_state": {"method": "r²SCAN", "program": "dft", "energy_above_hull_meV_per_atom": 0, "magnetic_order": "none"}, "notes_on_the_results": {"notes": ["The optical frequencies at Γ are without the shift of the longitudinal modes, which takes none above the highest.", "The zone's boundary is listed only where a wave doubles the cell. The softest mode there has 49% of its kinetic energy on B, 33% on Mg and 18% on Si, and moves the atoms mostly along b. Mg moves furthest."]}, "run_times": {"this_property": ["r²SCAN single point, 224 runs: from 17 s (60 atoms, 64 k-points) to 70 s (120 atoms, 32 k-points) on 16 vCPUs, summing to 2.9 h.", "r²SCAN DFPT permittivity and Born charges with their ground state (60 atoms, 36 k-points, further k-points of its own for the field's response): 50 s on 16 vCPUs (AMD EPYC).", "phonopy, phonon spectrum and thermal properties from given force constants (60 atoms): 40 s on 4 vCPUs (Intel Xeon).", "phonopy, phonon density of states from given force constants (60 atoms): 4 s on 4 vCPUs (Intel Xeon).", "phonopy, phonon dispersion from given force constants (60 atoms): 5 s on 4 vCPUs (Intel Xeon).", "Together these used 47 vCPU-hours."]}}